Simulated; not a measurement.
{"formula": "Ba2CuAu2", "space_group": "C2/m", "property": "optical response and colour of a metal", "method": {"name": "r²SCAN", "program": "dft", "known_error": "In our tests on 21 metals, its reflectance near 633 nm missed the measured one by 4 percentage points in the median, but by 19 to 28 in copper, TiN and AuAl₂, and in an earlier test by 38 in VN."}, "notes": ["The spectrum is that of independent particles, without local fields or spin–orbit coupling. The free electrons' damping isn't calculated, but taken as 0.1 eV. The transitions between bands are smeared by 0.1 eV, and their lifetimes, which would smooth peaks and dips, are left out.", "A reflectance is a flat surface's at normal incidence, and the colour is that of its mirror reflection in daylight. They and ε are means over polarisations. The film is free-standing and has that mean ε, and the sunlight is AM1.5G. The sphere is far smaller than the wavelength, and a value for a range is a mean over photon energy.", "r²SCAN puts the filled d bands of Cu and Au too high, so any transitions from them begin too low, in a true metal by some tenths of an eV.", "The lowest plasmon is taken as the first energy at which ε₁ rises through zero with an ε₂ under 2, or under 5 if that zero is sharp. The strongest peak of energy loss can lie far higher."], "structure": {"cell": {"a": 11.938, "b": 4.544, "c": 12.114, "beta": 115.93}, "sites": [["Ba", "4i", 0.0881, 0, 0.3959], ["Ba", "4i", 0.3072, 0, 0.8633], ["Cu", "4i", 0.4237, 0, 0.1824], ["Au", "4i", 0.0472, 0, 0.9083], ["Au", "4i", 0.3674, 0, 0.3706]], "relaxed_in": "r²SCAN", "starting_structure": "a calculated one from the Alexandria database"}, "values": {"unscreened_plasma_energy_of_free_electrons_eV": 2.87, "least_unscreened_plasma_energy_over_polarisations_eV": 2.51, "polarisation_of_plasmon_and_onset": "in the direction in which the crystal conducts best", "lowest_plasmon_eV": 7.65, "interband_onset_eV": null, "reflectance_percent": {"450 nm": 42, "550 nm": 50, "633 nm": 55, "650 nm": 56}, "permittivity_at_633_nm": {"ε1": -5.2, "ε2": 12}, "interband_ε2": {"0.5 eV": 53, "0.75 eV": 33, "1 eV": 24, "1.25 eV": 19, "1.5 eV": 18, "2 eV": 11, "3 eV": 5.4, "5 eV": 4.4}, "plasmonic_quality_−ε1/ε2_at_633_nm": 0.45, "colour_CIELAB": {"L*": 76, "a*": 1, "b*": 10, "C*": 10}, "sunlight_absorbed_by_an_opaque_piece_percent": 46, "daylight_through_a_10_nm_film_percent": 43, "width_of_hyperbolic_range_eV": 0.0, "absorption_of_a_small_sphere_in_water_um2_per_um3": {"400 to 700 nm": 31, "700 to 1350 nm": 8.0}, "mean_interband_ε2_from_800_to_2500_nm": 27}, "ground_state": {"method": "r²SCAN", "program": "dft", "energy_above_hull_meV_per_atom": 46, "magnetic_order": "none"}, "notes_on_the_results": {"notes": ["The free electrons' plasma energy is 2.87 eV (3.3 at 5° from c, 2.8 along b and 2.5 nearly perpendicular to the bc plane). The plasmon is given for light polarised in the direction in which the crystal conducts best. That polarisation's ε₁ first rises through zero at 4.95 eV, but with an ε₂ of 3.6 that is too damped to count as a plasmon. With such a loss a zero counts only if its width is under a fifth of its energy, and this one's width is 4.26 eV. The lowest zero that is sharp, or has little loss, is the plasmon at 7.65 eV.", "For light polarised in the direction in which the crystal conducts best, the ε₂ of the transitions between bands is already over 1 at 0.3 eV, the lowest energy that is looked at, so no onset is given. A clear window, in which it stays under 1 just above the plasmon, is looked for only where the plasmon lies under 5 eV.", "At 633 nm, by axis, ε is −8.5 + 13i along b, −5.3 + 12i at 10° from c and −1.8 + 9.5i at 16° from a. Depending on the polarisation, the reflectance runs from 47 to 63%, a contrast of 16 points.", "The absorption of a small sphere of it in water has no strong, clear peak between 0.5 and 5 eV, but rises to 64 μm² per μm³ by 5 eV. The sphere's plasmon needs ε₁ near −3.5 and a small ε₂.", "From 2.42 eV to 5.14 eV, ε₁ is negative for one polarisation and positive for another, and that is the widest of several such stretches. But to count as hyperbolic it has to be larger in size than ε₂ in both, and no such range is 0.05 eV wide. Within that stretch it comes nearest at 3.07 eV, where ε is −1.8 + 4.9i along b and 1.6 + 4.3i at 39° from a."]}, "run_times": {"this_property": ["r²SCAN single point with independent-particle optics (10 atoms, 240 k-points, 178 bands, k·p interpolation between the k-points): 81 s on 16 vCPUs (AMD EPYC)."]}}